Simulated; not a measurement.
{"formula": "Zr2AgGa3", "space_group": "Cm", "property": "electric field gradients and quadrupole couplings", "method": {"name": "r²SCAN", "program": "dft", "known_error": "In our tests on 74 crystals, 83 quadrupole couplings of various elements lay typically 10% from the measured ones, and within 25% four times in five, though small ones can be far off."}, "notes": ["The gradients are for atoms at rest. Vzz is the tensor's principal value of largest size. A coupling is the size of eQVzz/h, for the isotope's tabulated quadrupole moment Q (Stone, IAEA, INDC(NDS)-0833, 2021). A site's number counts its element's sites in the structure's order."], "caution": "Some of these results are doubtful; see the notes after them.", "values": {"sites": {"Zr1": {"Vzz_1e21_V_per_m2": -6.39, "asymmetry": 0.14, "isotope": "91Zr", "quadrupole_coupling_size_MHz": 27.2, "highest_NQR_line_MHz": 8.13}, "Zr2": {"Vzz_1e21_V_per_m2": -5.97, "asymmetry": 0.09, "isotope": "91Zr", "quadrupole_coupling_size_MHz": 25.4, "highest_NQR_line_MHz": 7.6}, "Ag": {"Vzz_1e21_V_per_m2": 4.56, "asymmetry": 0.62}, "Ga1": {"Vzz_1e21_V_per_m2": 4.35, "asymmetry": 0.91, "Vzz_axis": "at 26° to its shortest bond (to Ga)", "isotope": "69Ga", "quadrupole_coupling_size_MHz": 18.0, "highest_NQR_line_MHz": 10.2}, "Ga2": {"Vzz_1e21_V_per_m2": 3.12, "asymmetry": 0.76, "Vzz_axis": "at 78° to its shortest bond (to Ga)", "isotope": "69Ga", "quadrupole_coupling_size_MHz": 12.9, "highest_NQR_line_MHz": 7.05}, "Ga3": {"Vzz_1e21_V_per_m2": 6.84, "asymmetry": 0.63, "Vzz_axis": "at 46° to its shortest bond (to Ga)", "isotope": "69Ga", "quadrupole_coupling_size_MHz": 28.3, "highest_NQR_line_MHz": 15.1}}}, "structure": {"cell": {"a": 10.052, "b": 4.187, "c": 6.661, "beta": 130.05}, "sites": [["Zr", "2a", 0, 0, 0], ["Zr", "2a", 0.0986, 0, 0.6079], ["Ag", "2a", 0.3839, 0, 0.2062], ["Ga", "2a", 0.3868, 0, 0.6144], ["Ga", "2a", 0.7055, 0, 0.4163], ["Ga", "2a", 0.7071, 0, -0.0057]], "relaxed_in": "r²SCAN", "starting_structure": "a guess, made by putting other elements into another crystal's structure, and relaxing or resizing it with learned potentials"}, "ground_state": {"method": "r²SCAN", "program": "dft", "energy_above_hull_meV_per_atom": 71, "magnetic_order": "none"}, "notes_on_the_results": {"notes": ["By Löwdin's projections, Ga1's p orbital along the axis of Vzz holds 0.77 electrons, and the two across it 0.87 each on average; Ga2's p orbital along the axis of Vzz holds 0.79 electrons, and the two across it 0.82 each on average; Ga3's p orbital along the axis of Vzz holds 0.75 electrons, and the two across it 0.93 each on average. These counts move charge from anions to cations, so they compare only between sites with like neighbours, and to about 0.03 electron. In our tests an imbalance of under 0.2 electron followed the gradient poorly.", "At Zr1, Zr2 and Ag, a coarser mesh of k-points may change the gradient by up to a quarter, or by 0.04 × 10²¹ V/m² where it is small.", "Where the asymmetry is near 1, Vzz's sign and axis say little."]}, "run_times": {"this_property": ["r²SCAN single point with electric field gradients, 2 runs (6 atoms): 28 s (1,792 k-points) and 51 s (3,840 k-points) on 16 vCPUs (AMD EPYC).", "r²SCAN single point (6 atoms, 864 k-points): 66 s on 4 vCPUs (AMD EPYC).", "Together these used 25 vCPU-minutes."]}}